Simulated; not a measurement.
{"formula": "Ba2Gd2Si4O13", "space_group": "C2/c", "property": "band gap", "method": {"name": "HSE06, without phonons or spin–orbit coupling", "program": "dft", "known_error": "In our tests on 19 crystals other than halides to which it gave over 6 eV, HSE06 missed the measured gap, mostly an edge of absorption, by 0.65 eV on average, and was usually too narrow."}, "notes": ["HSE06 with spin–orbit coupling isn't set up here for magnets.", "The remaining notes are on the crystal's structure and ground state.", "r²SCAN can choose the wrong magnetic order, or give one to a crystal that really has none."], "caution": "The crystal's structure or ground state is in some doubt; see the notes after the results.", "structure": {"cell": {"a": 12.919, "b": 5.228, "c": 17.552, "beta": 104.08}, "sites": [["Ba", "8f", 0.1627, 0.0036, 0.3331], ["Gd", "8f", 0.1144, 0.0108, 0.5845], ["Si", "8f", 0.0623, 0.4541, 0.1836], ["Si", "8f", 0.1186, 0.4667, 0.9566], ["O", "4e", 0, 0.3549, 0.25], ["O", "8f", 0.0188, 0.3566, 0.4004], ["O", "8f", 0.071, 0.178, 0.9622], ["O", "8f", 0.0813, 0.2445, 0.6892], ["O", "8f", 0.1572, 0.4006, 0.5411], ["O", "8f", 0.1647, 0.2727, 0.1932], ["O", "8f", 0.2063, 0.4579, 0.9043]], "relaxed_in": "r²SCAN", "starting_structure": "a measured one from the Crystallography Open Database"}, "values": {"band_gap_eV": 6.65, "gap_type": "direct", "valence_top_at": "Γ", "conduction_bottom_at": "Γ", "least_direct_gap_eV": 6.65, "band_gap_with_spin_orbit_eV": null}, "ground_state": {"method": "r²SCAN", "program": "dft", "energy_above_hull_meV_per_atom": 0, "band_gap_eV": 4.98, "magnetic_order": "antiferromagnetic", "kind_of_order_is_decided_in_this_method": false}, "notes_on_the_results": {"notes": ["The remaining notes are on the crystal's structure and ground state.", "The magnetic order is undecided, since the lowest states are too close to rank with confidence."]}, "run_times": {"this_property": ["HSE06 single point with band energies (42 atoms, 12 k-points, bands at 3 k-points, spin-polarised): 95 s on 16 vCPUs (AMD EPYC)."]}}